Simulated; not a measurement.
{"formula": "In2GaSn2", "space_group": "C2/m", "property": "optical response and colour of a metal", "method": {"name": "r²SCAN", "program": "dft", "known_error": "In our tests on 21 metals, its reflectance near 633 nm missed the measured one by 4 percentage points in the median, but by 19 to 28 in copper, TiN and AuAl₂, and in an earlier test by 38 in VN."}, "notes": ["The spectrum is that of independent particles, without local fields or spin–orbit coupling. The free electrons' damping isn't calculated, but taken as 0.1 eV. The transitions between bands are smeared by 0.1 eV, and their lifetimes, which would smooth peaks and dips, are left out.", "A reflectance is a flat surface's at normal incidence, and the colour is that of its mirror reflection in daylight. They and ε are means over polarisations. The film is free-standing and has that mean ε, and the sunlight is AM1.5G. The sphere is far smaller than the wavelength, and a value for a range is a mean over photon energy.", "The lowest plasmon is taken as the first energy at which ε₁ rises through zero with an ε₂ under 2, or under 5 if that zero is sharp. The strongest peak of energy loss can lie far higher. Over 8 eV ε₁ often grazes zero, so the plasmon can be many eV wide, and another zero could have counted. Its energy hasn't been tested against measurement.", "The remaining notes are on the crystal's structure and ground state.", "r²SCAN puts grey tin, the reference for Sn, about 0.1 eV per atom too far below white tin, the metal (against the real difference in Mehl et al., arXiv:2010.07168). So a metal's formation energy can be about 0.1 eV too high for each Sn atom, as our fit to measured intermetallics also finds, with a wide scatter. That changes its energy above the hull only where elemental Sn is a competing phase."], "structure": {"cell": {"a": 11.907, "b": 3.391, "c": 8.221, "beta": 130.7}, "sites": [["In", "4i", 0.4275, 0, 0.634], ["Ga", "2a", 0, 0, 0], ["Sn", "4i", 0.2324, 0, 0.8063]], "relaxed_in": "r²SCAN", "starting_structure": "a calculated one from the Alexandria database"}, "values": {"unscreened_plasma_energy_of_free_electrons_eV": 8.83, "least_unscreened_plasma_energy_over_polarisations_eV": 7.97, "polarisation_of_plasmon_and_onset": "in the direction in which the crystal conducts best", "lowest_plasmon_eV": 12.31, "interband_onset_eV": null, "reflectance_percent": {"450 nm": 89, "550 nm": 88, "633 nm": 89, "650 nm": 89}, "permittivity_at_633_nm": {"ε1": -46, "ε2": 21}, "interband_ε2": {"0.5 eV": 172, "0.75 eV": 108, "1 eV": 87, "1.25 eV": 56, "1.5 eV": 42, "2 eV": 19, "3 eV": 5.7, "5 eV": 1.4}, "plasmonic_quality_−ε1/ε2_at_633_nm": 2.1, "colour_CIELAB": {"L*": 95, "a*": 0, "b*": 0, "C*": 0}, "sunlight_absorbed_by_an_opaque_piece_percent": 11, "daylight_through_a_10_nm_film_percent": 11, "width_of_hyperbolic_range_eV": 0.0, "absorption_of_a_small_sphere_in_water_um2_per_um3": {"400 to 700 nm": 3.5, "700 to 1350 nm": 1.0}, "mean_interband_ε2_from_800_to_2500_nm": 87}, "ground_state": {"method": "r²SCAN", "program": "dft", "energy_above_hull_meV_per_atom": 131, "magnetic_order": "none"}, "notes_on_the_results": {"notes": ["The free electrons' plasma energy is 8.83 eV (9.9 along b, 8.5 at 17° from c and 8.0 at 24° from a). The plasmon is given for light polarised in the direction in which the crystal conducts best. With the transitions between bands, the lowest plasmon lies at 12.31 eV, where that polarisation's ε₁ rises through zero and ε₂, with the free electrons' part, is 0.11.", "For light polarised in the direction in which the crystal conducts best, the ε₂ of the transitions between bands is already over 1 at 0.3 eV, the lowest energy that is looked at, so no onset is given. But it falls under 1 higher up. Counting only energies below 5 eV, it stays there longest from 4.73 eV, and that stretch lasts up to 19 eV, as far as is looked. A clear window, in which it stays under 1 just above the plasmon, is looked for only where the plasmon lies under 5 eV.", "At 633 nm, depending on the polarisation, the reflectance runs from 86 to 93%, a contrast of 7 points.", "The absorption of a small sphere of it in water has no strong, clear peak between 0.5 and 5 eV, but rises to 59 μm² per μm³ by 5 eV. The sphere's plasmon needs ε₁ near −3.5 and a small ε₂."]}, "run_times": {"this_property": ["r²SCAN single point with independent-particle optics (5 atoms, 540 k-points, 72 bands, k·p interpolation between the k-points): 97 s on 4 vCPUs (AMD EPYC)."]}}